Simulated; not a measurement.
{"formula": "Au2Be", "space_group": "I4/mmm", "property": "surface energy and work function", "of": {"face": "(1 0 1)", "termination": "Au, with Be at 1.00 Å beneath it as cut"}, "method": {"name": "r²SCAN on a slab", "program": "dft"}, "notes": ["The cut breaks 32.4 Au–Au (2.90 to 3.02 Å) and 25.9 Au–Be (2.51 Å) bonds per nm², for the two new faces together.", "The slab is bare and stoichiometric. A learned potential (PET-OMat) chose its cut and starting positions, from which r²SCAN relaxed it.", "The values leave out spin–orbit coupling."], "caution": "Some of these results are doubtful; see the notes after them.", "structure": {"cell": {"a": 2.899, "c": 10.239}, "sites": [["Au", "4e", 0, 0, 0.3582], ["Be", "2a", 0, 0, 0]], "relaxed_in": "r²SCAN", "starting_structure": "a calculated one from the Materials Project", "slab": {"atoms": 18, "thickness_A": 16.7, "surface_cell": {"a": 2.9, "b": 5.51, "gamma": 105.2}}}, "values": {"surface_energy_J_per_m2": null, "work_function_eV": null}, "ground_state": {"method": "r²SCAN", "program": "dft", "energy_above_hull_meV_per_atom": 0, "magnetic_order": "none"}, "notes_on_the_results": {"notes": ["More than 3.5 Å below the face, neighbouring atoms move 0.6 Å against each other as the slab relaxes, so it may no longer be a piece of this crystal. So its figures are unreliable, and none is given as a value.", "The remaining notes are on the crystal's structure and ground state.", "Learned potentials relaxed some other structures of this formula and put them higher, and DFT didn't calculate them, so one may still be lower."], "on_the_method": {"known_error": "None applies, since it gives no value."}}, "run_times": {"this_property": ["The learned potential PET-OMat, first guess at the structure, which DFT may not use (3 atoms): 7 s on 4 vCPUs (AMD EPYC).", "The learned potential PET-OMat, screening and relaxations of candidate slabs, 3 runs (at most 112 atoms): from 23 s (1 face) to 1.8 min (13 faces) on 16 vCPUs, summing to 2.6 min.", "r²SCAN relaxation in a fixed cell (9 atoms, 169 k-points, cell with vacuum, 3 steps): 15 s on 4 vCPUs (AMD EPYC).", "r²SCAN relaxation in a fixed cell, 3 runs (cell with vacuum): from 38 s (18 atoms, 91 k-points, 6 steps) to 72 s (36 atoms, 52 k-points, 5 steps) on 16 vCPUs (AMD EPYC), summing to 2.5 min.", "r²SCAN single point, 5 runs: from 17 s (9 atoms, 361 k-points, cell with vacuum) to 48 s (3 atoms, 4,560 k-points) on 4 vCPUs (AMD EPYC), summing to 3.0 min.", "r²SCAN single point, 3 runs (cell with vacuum): from 38 s (18 atoms, 190 k-points) to 71 s (36 atoms, 114 k-points) on 16 vCPUs (AMD EPYC), summing to 2.5 min.", "Together these used 2.3 vCPU-hours.", "These runs were for 4 cuts of its faces together."]}}